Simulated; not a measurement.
{"formula": "Ba2InGaO5", "space_group": "Imma", "property": "point defect", "of": {"defect": "K on Ba's site"}, "method": {"name": "HSE06 supercell at one k-point, with the atoms held where r²SCAN left them after a search in PBEsol, and corrected for its size", "program": "VASP 6.6.1, with our DFT code for the band gap and the permittivities, and pydefect 0.10.1 for the correction", "known_error": "Only two deep acceptors' levels were checked, which were 0.06 and 0.13 eV deeper than measured; it binds localised holes less deeply than our study in r²SCAN, by up to 2 eV in the widest gaps."}, "notes": ["Charges from +3 to −1 were calculated, in a supercell of 90 atoms whose images lie 12.2 Å apart. There, at one mean-value k-point, away from Γ, VASP relaxed 17 defect structures with PBEsol, and then, with r²SCAN, the best at each charge that the defect held. A relaxation stops, often at its first step in the second functional, once it is predicted to gain under 4 meV more in the first or 8 meV in the second, and that gain is counted. One that runs out of steps may have up to 50 meV left. The size correction (after Kumagai and Oba) uses a static permittivity of 14.2 to 20.0 by axis.", "Only the nearest neighbours are listed, so longer bonds may be left out.", "The remaining notes are on the crystal's structure and ground state.", "The gap of an oxide of Zn, Cd, In or tetravalent Sn in r²SCAN is often half the real one."], "caution": "Some of these results are doubtful; see the notes after them.", "values": {"host_band_gap_eV": 2.91, "stable_charges": [0, -1], "further_charges_may_be_stable": true, "transition_levels": [{"charges": "0/-1", "above_valence_band_eV": null, "below_conduction_band_eV": null}]}, "structure": {"cell": {"a": 5.939, "b": 15.535, "c": 6.136}, "sites": [["Ba", "8h", 0, 0.1191, 0.5057], ["In", "4a", 0, 0, 0], ["Ga", "4e", 0, 0.25, 0.0651], ["O", "4c", 0.25, 0.25, 0.25], ["O", "8g", 0.25, 0.0113, 0.25], ["O", "8h", 0, 0.1459, 0.9296]], "relaxed_in": "r²SCAN", "starting_structure": "a calculated one from the Materials Project"}, "ground_state": {"method": "r²SCAN", "program": "our DFT code", "energy_above_hull_meV_per_atom": 0, "magnetic_order": "none"}, "notes_on_the_results": {"notes": ["VASP then ran HSE06 on two of the defect's structures and on the perfect cell, with the atoms held. Those are the states that were stable in r²SCAN or might become so, and the hybrid hasn't tested any other charge. The valence-band top is the perfect cell's highest level, moved by r²SCAN's step from its k-point to the true top, and the gap of 2.9 eV is HSE06's by our DFT code.", "As the Fermi level rises through the gap, the defect's charge goes from 0 to −1. (0/−1) isn't settled: at a charge of 0, the study in r²SCAN, with self-interaction taken out, traps its hole, and the hybrid binds it less than that study does, and by under 0.6 eV if at all, on a structure from that study. It isn't known whether the defect can turn positive.", "Counting from the valence-band top, the study from r²SCAN's energies, in the same gap, has (0/−1) at 0.32 eV. That study's energy at a charge of 0 isn't plain r²SCAN's, whose self-interaction tends to spread a carrier. The trapped hole's energy is taken from its orbital, as calculated in the same structure without that carrier.", "At a charge of −1, it has 9 O at 2.67 to 3.13 Å, where Ba had 9 O at 2.63 to 3.02 Å.", "With self-interaction taken out, the study in r²SCAN traps a hole 0.32 eV from the valence-band top, at a charge of 0. Methods can differ by half an eV or more on such a carrier, even on one structure.", "These further numbers aren't settled. A state at a charge of 0 isn't counted, since a carrier is bound less than in r²SCAN with its self-interaction taken out. If it is counted, then by HSE06's own states, at 0 and −1, (0/−1) lies 0.09 eV inside the valence band.", "No starting structure put a second hole into the first one's distortion, so a state with two may lie lower than any here, which would deepen its level or add one.", "HSE06 often makes so wide a gap too narrow, by a few tenths of an eV or, in the widest, by over 2 eV, so levels may lie further from one edge or both than is given, and one just inside the true gap may be missed.", "The remaining notes are on the crystal's structure and ground state.", "The crystal's relaxation began in space group Ima2 with 18 atoms in the primitive cell, and ended within 0.03 Å of the higher symmetry of space group Imma."]}, "run_times": {"this_property": ["Our DFT code, r²SCAN single point, 2 runs (18 atoms): 20 s (32 k-points) and 43 s (144 k-points) on 4 vCPUs (AMD EPYC).", "Our DFT code, HSE06 single point (18 atoms, 32 k-points): 62 s on 16 vCPUs (AMD EPYC).", "Our DFT code, r²SCAN single point with band energies (18 atoms, 64 k-points, bands at 4 k-points): 27 s on 4 vCPUs (AMD EPYC).", "Our DFT code, r²SCAN DFPT Γ-point phonons, permittivity and Born charges with their ground state (18 atoms, 64 k-points, further k-points of its own for the field's response): 2.1 min on 16 vCPUs (Intel Xeon).", "pydefect, finite-size charge corrections, 28 runs: 2 to 4 s each on 4 vCPUs, summing to 82 s.", "Its runs, timed or not, include those on the perfect crystal, and the semilocal search for the defect's structures."]}}